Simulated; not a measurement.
{"material": "amorphous Al₇₃Si₂₇ oxynitride with 47% N", "family": "silicate glasses and oxynitrides", "design": {"base": "Al", "second": "Si", "second_percent": 27, "third": null, "third_percent": 0, "fourth": null, "fourth_percent": 0, "nitrogen": 47}, "nominal_atomic_percent": {"Al": 31.41, "N": 26.78, "O": 30.19, "Si": 11.62}, "method": "One cell of this glass, which learned potentials quenched from the melt and DFT then relaxed. One cell's values scatter about the glass's. Springs kept the hot anions from pairing. So fast a quench leaves more disorder than a real glass has, and the composition may really crystallise or unmix. VASP then calculated the cells in r²SCAN+rVV10 at one k-point, without spin. A cell counts as relaxed if no force is over 0.15 eV/Å. A learned potential proposes how the ions follow a strain or a field, and directions in which it slides are pinned. That can leave one cell's modulus a fifth too high. The moduli are Voigt's averages, an upper bound. Neighbours are counted within 1.32 times the cation's usual distance to its three nearest anions, and their means are over the cations. The mean bond length averages each kind of bond's median. The formation energy is from the elements' crystals and molecules, whose runs had their own cutoff and k-meshes, with no correction. The electrons' responses are plain r²SCAN's. The spectrum is of independent electrons on a finer mesh, with the empty bands raised by HSE06's shift. Tauc's line is fitted where α is 30,000 to 200,000 per cm, and no gap is given where it ends well below the cells' lowest transitions. The index is at 633 nm, from ε∞ in a finite field, with that spectrum's dispersion.", "check_against_measurements": {"summary": "Against measurements on dense films and bulk glasses of oxides and oxynitrides, this method's mean error, and its root-mean-square error in a change, were: density 1% low and 5% (45 cases); Young's modulus 18% low and 21% (29 cases); index 1% high and 3% (34 cases); dielectric constant κ 3% low and 37% (76 cases); Tauc gap 13% low and 23% (31 cases, and 1 with no value). Over amorphous materials of all sorts, they were 1% high and 2% for 50 bond lengths, and 1% high and 13% for 53 coordination numbers. No formation energy or thermal conductivity was compared.", "properties": {"density": {"bar": "met", "least_change_taken_as_resolved": "12%"}, "Young's modulus": {"bar": "missed, with an error in a change of 21% (23% among films), against a bar of 11% and 64% for predicting no change", "least_change_taken_as_resolved": "26%"}, "refractive index": {"bar": "missed, with an error in a change of 4.1% among films, against a bar of 3.5% and 19% for predicting no change", "least_change_taken_as_resolved": "7%"}, "dielectric constant κ": {"bar": "missed, with an error in a change of 37% (45% among films), against a bar of 15% and 90% for predicting no change", "least_change_taken_as_resolved": "57%"}, "Tauc gap": {"bar": "missed, with an error in a change of 23%, against a bar of 9% and 39% for predicting no change", "least_change_taken_as_resolved": "26%"}, "mean bond length": {"bar": "missed, with an error in a change of 2.7% among films, against a bar of 2% and 22% for predicting no change", "least_change_taken_as_resolved": "4%"}, "mean coordination number": {"bar": "missed, with an error in a change of 13% (15% among films), against a bar of 10% and 69% for predicting no change", "least_change_taken_as_resolved": "17%"}}}, "atoms_in_the_cell": {"Al": 31, "N": 27, "O": 30, "Si": 12}, "density_g_per_cm3": 3.114, "youngs_modulus_gpa": 189.563, "mean_coordination": 4.395, "mean_bond_length_angstrom": 1.835, "formation_energy_ev_per_atom": -2.195, "static_dielectric_constant": 10.014, "refractive_index": 1.865, "tauc_gap_ev": 4.591, "bulk_modulus_gpa": 103.979, "shear_modulus_gpa": 79.239, "electronic_dielectric_constant": 3.398, "hse06_gap_between_levels_at_gamma_ev": 4.426, "failures": [], "structure_from_the_learned_potential": {"cubic_cell_side_angstrom": 10.295, "positions_angstrom": {"Al": [[0.487, 5.509, 8.514], [9.608, 5.275, 5.525], [4.254, 0.816, 5.313], [7.624, 7.798, 1.159], [1.442, 9.644, 4.302], [7.088, 4.924, 7.269], [8.921, 3.309, 8.325], [7.311, 0.152, 2.916], [0.829, 8.527, 9.262], [1.724, 4.433, 6.612], [6.679, 5.415, 4.739], [5.105, 6.821, 6.649], [2.339, 4.666, 1.387], [10.09, 9.384, 6.353], [7.157, 1.586, 10.103], [0.097, 0.968, 9.729], [3.997, 9.8, 2.517], [9.634, 3.339, 0.705], [5.304, 0.115, 7.681], [5.445, 3.607, 8.833], [3.285, 6.121, 4.427], [3.552, 3.197, 3.598], [7.847, 5.371, 2.408], [8.783, 7.859, 3.921], [1.932, 0.282, 7.285], [3.656, 5.915, 8.613], [5.792, 7.867, 3.592], [4.59, 3.775, 6.368], [2.417, 2.865, 8.593], [6.872, 2.802, 2.586], [0.113, 6.259, 1.015]], "N": [[4.475, 7.1, 9.806], [8.627, 1.927, 6.578], [8.363, 9.284, 6.848], [5.124, 5.162, 7.752], [2.056, 0.998, 9.047], [0.982, 10.136, 2.603], [0.854, 0.588, 5.693], [5.024, 6.616, 4.725], [5.545, 2.49, 10.215], [2.706, 4.836, 3.226], [3.318, 0.806, 1.254], [8.907, 2.057, 9.723], [0.263, 3.702, 4.875], [8.519, 9.028, 2.376], [0.729, 6.053, 6.615], [1.018, 2.831, 7.261], [5.746, 8.517, 7.416], [7.074, 6.515, 6.43], [4.691, 9.933, 9.375], [0.502, 4.498, 1.79], [6.451, 3.77, 5.844], [7.361, 1.673, 3.979], [2.227, 4.764, 8.521], [8.582, 5.985, 4.113], [2.334, 8.806, 10.238], [1.965, 2.427, 3.122], [1.222, 8.723, 7.38]], "O": [[0.408, 7.641, 2.035], [10.104, 9.563, 0.153], [3.133, 3.382, 0.47], [9.865, 4.38, 9.501], [4.833, 2.627, 2.492], [8.909, 4.647, 7.056], [4.052, 2.523, 5.107], [2.321, 6.254, 0.752], [6.484, 4.491, 3.21], [0.631, 1.885, 0.907], [5.924, 0.984, 6.121], [6.993, 0.685, 8.48], [6.614, 6.979, 2.341], [6.904, 8.395, 10.018], [7.188, 3.767, 8.6], [3.642, 0.183, 6.807], [4.132, 2.772, 7.84], [10.184, 8.614, 4.746], [7.177, 8.452, 4.727], [5.675, 9.608, 3.039], [0.243, 6.906, 9.556], [7.103, 1.188, 1.518], [8.202, 3.699, 1.708], [9.935, 0.276, 8.138], [2.285, 7.607, 4.933], [3.296, 10.173, 4.113], [3.803, 8.102, 2.101], [3.321, 7.043, 7.213], [8.624, 6.325, 1.073], [3.204, 4.788, 5.731]], "Si": [[1.856, 7.375, 6.521], [1.077, 3.884, 3.35], [4.299, 2.312, 0.967], [0.131, 2.194, 5.95], [7.181, 8.193, 6.436], [3.138, 10.258, 9.94], [7.115, 2.16, 5.551], [5.48, 8.394, 9.242], [3.268, 7.577, 0.626], [10.173, 9.146, 1.789], [1.664, 1.254, 2.004], [8.385, 0.496, 7.614]]}}, "structure_relaxed_by_dft": {"cubic_cell_side_angstrom": 10.27, "positions_angstrom": {"Al": [[0.439, 5.482, 8.444], [9.585, 5.263, 5.507], [4.253, 0.818, 5.304], [7.609, 7.777, 1.146], [1.466, 9.55, 4.302], [7.082, 4.93, 7.274], [8.893, 3.293, 8.314], [7.3, 0.148, 2.917], [0.803, 8.506, 9.223], [1.74, 4.419, 6.579], [6.677, 5.405, 4.731], [5.1, 6.808, 6.634], [2.329, 4.655, 1.371], [10.059, 9.372, 6.341], [7.13, 1.585, 10.086], [0.109, 0.956, 9.715], [3.984, 9.77, 2.515], [9.608, 3.31, 0.713], [5.284, 0.13, 7.671], [5.431, 3.613, 8.823], [3.286, 6.129, 4.394], [3.553, 3.208, 3.6], [7.808, 5.353, 2.386], [8.758, 7.825, 3.914], [1.911, 0.316, 7.263], [3.631, 5.907, 8.588], [5.782, 7.85, 3.582], [4.595, 3.774, 6.353], [2.422, 2.871, 8.584], [6.839, 2.786, 2.578], [0.113, 6.219, 0.973]], "N": [[4.452, 7.079, 9.785], [8.617, 1.944, 6.582], [8.337, 9.285, 6.852], [5.118, 5.163, 7.738], [2.05, 1.008, 9.036], [0.997, 10.078, 2.611], [0.849, 0.572, 5.659], [5.026, 6.606, 4.717], [5.539, 2.51, 10.212], [2.691, 4.837, 3.209], [3.307, 0.801, 1.26], [8.882, 2.028, 9.691], [0.246, 3.69, 4.856], [8.501, 9.001, 2.376], [0.744, 6.041, 6.555], [1.053, 2.808, 7.222], [5.725, 8.505, 7.401], [7.075, 6.509, 6.421], [4.675, 9.912, 9.364], [0.492, 4.476, 1.787], [6.459, 3.769, 5.845], [7.368, 1.67, 3.974], [2.206, 4.759, 8.475], [8.546, 5.955, 4.099], [2.308, 8.785, 10.208], [1.969, 2.422, 3.13], [1.225, 8.712, 7.36]], "O": [[0.394, 7.591, 2.019], [10.07, 9.533, 0.157], [3.118, 3.372, 0.455], [9.863, 4.344, 9.494], [4.824, 2.619, 2.494], [8.926, 4.673, 7.089], [4.065, 2.526, 5.1], [2.278, 6.235, 0.724], [6.454, 4.474, 3.21], [0.608, 1.859, 0.935], [5.919, 0.985, 6.109], [6.958, 0.696, 8.468], [6.601, 6.957, 2.331], [6.888, 8.366, 9.981], [7.172, 3.766, 8.594], [3.627, 0.201, 6.8], [4.135, 2.774, 7.831], [10.144, 8.565, 4.752], [7.163, 8.436, 4.718], [5.667, 9.579, 3.015], [0.214, 6.884, 9.491], [7.079, 1.171, 1.514], [8.163, 3.679, 1.693], [9.937, 0.275, 8.115], [2.289, 7.642, 4.902], [3.302, 10.15, 4.111], [3.772, 8.072, 2.099], [3.316, 7.032, 7.178], [8.595, 6.295, 1.052], [3.217, 4.787, 5.699]], "Si": [[1.849, 7.373, 6.495], [1.072, 3.871, 3.336], [4.283, 2.303, 0.97], [0.15, 2.183, 5.92], [7.165, 8.191, 6.432], [3.12, 10.232, 9.921], [7.112, 2.161, 5.543], [5.456, 8.372, 9.218], [3.239, 7.555, 0.62], [10.152, 9.106, 1.792], [1.659, 1.235, 2.029], [8.37, 0.518, 7.628]]}}, "run_times": ["melt and quench on the learned potential PET-MAD-S 1.6 (with VASP's single points, to correct its pressure), 6 runs (100 to 102 atoms): 4,621 to 5,449 s each on 4 vCPUs (AMD EPYC).", "r²SCAN+rVV10 relaxation in VASP, 6 runs (100 to 102 atoms): 217 to 422 s each on 16 vCPUs (AMD EPYC).", "r²SCAN response to a field in VASP, 4 runs (100 to 102 atoms): 542 to 831 s each on 16 vCPUs (AMD EPYC).", "r²SCAN+rVV10 force constants in VASP, 4 runs (100 to 102 atoms): 393 to 699 s each on 16 vCPUs (AMD EPYC).", "r²SCAN+rVV10 elastic constants in VASP, 6 runs (100 to 102 atoms): 526 to 967 s each on 16 vCPUs (AMD EPYC).", "HSE06 levels in VASP, 4 runs (100 to 102 atoms): 86 to 131 s each on 16 vCPUs (AMD EPYC).", "r²SCAN optical spectrum in VASP, 4 runs (100 to 102 atoms): 351 to 581 s each on 16 vCPUs (AMD EPYC)."]}